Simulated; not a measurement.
{"property": "how strain changes a hop's barrier", "host": "wurtzite AlN", "formula": "AlN", "defect": "an interstitial vanadium", "symbol": "V_i", "method": "Plane-wave PAW DFT, in a supercell of 160 sites with one k-point away from Γ, Gaussian smearing of 0.01 eV and no symmetry, at 0 K and without vibrations, dispersion or spin–orbit coupling. The starts are the lowest form and the highest saddle of the lowest path for long-range travel that a search with elastic bands had found in r²SCAN, without strain and with an older build. r²SCAN relaxed the atoms to 0.005 eV/Å without strain, and to 0.01 at each strain of the series. The saddle, to twice those forces, came from a minimum-mode search that tested its curvature and order once but not its ends, and was mostly followed by relaxations across that mode and our own Newton steps along it. HSE06 and PBEsol each moved the atoms again, without strain. Each method has its own lattice and elastic constants, and its cutoff's middle is 570 eV in r²SCAN, 510 eV in HSE06 and 510 eV in PBEsol. Each relaxed cell was searched for lower electronic states, with an open shell's net spin held. A strained one starts from the unstrained structure and magnetic order, so another form may come lower under strain. Dipoles come from the stress less the perfect supercell's, averaged over the defect's own symmetry. Charged formation energies have Kumagai and Oba's correction, with r²SCAN's static permittivity and its slope in the strain. Their dipoles take the band edge's own slope, in place of the program's estimated offset. A barrier is a plain difference of energies.", "known_error": "This kind missed its check against measurements. The main methods missed five measured migration volumes, all small, by 93% of their mean size on average. Only one was in a host with a gap, germanium, where r²SCAN has the right sign but over twice the size. No saddle's anisotropy was checked. A migration volume can depend on the supercell's size, mostly in oxides and Ge. In r²SCAN a larger supercell changed 13 of 77 migration volumes by over 10% and 0.5 Å³, with a median of 19% among those. Ten of them were among the 32 in oxides, and two among the five in Ge.", "definitions": "Strain and stress are positive in tension. The conventional cell's a lies along x and its b in the plane of x and y, and tensors are listed as xx, yy, zz, yz, xz and xy. The elastic dipole is minus the formation energy's slope in the strain, with the atoms' chemical potentials fixed. The relaxation volume is that energy's slope in the pressure, where 1 Å³ is 6.24 meV/GPa. It's the crystal's change of volume at a fixed number of sites. An atom's listed neighbours are only its nearest, and may leave out bonds that are over about a tenth longer. A charged defect's values depend on where its electrons go, and have the Fermi level tied to the valence band's top unless they name the conduction band. Where a strain splits either edge, dipoles and slopes take its mean. The barrier is the saddle's energy over the lowest form's, which needn't lie beside it, and leaves out the defect's formation. The migration dipole is the saddle's less the mean over the lowest form's orientations, and a positive migration volume means that pressure raises the barrier. Under biaxial strain the crystal is a film on the named plane with a free face, and under uniaxial stress a bar along the named direction with free sides, both by linear elasticity. Slopes are for the printed orientation under each equivalent plane or direction. The series takes at each sign the one that lowers the energy most, as if the defect could turn, and does so for the form and the saddle separately, so it gives the easiest copy of this hop, which needn't be enough for long-range travel. The barrier's slopes hold only while a strain splits the lowest form's orientations by less than kT.", "notes": ["In the search its energy depended noticeably on the supercell's size.", "Another form lay within 0.15 eV of the lowest, and could fall below it under strain.", "This charge needn't be the stable one at a given Fermi level.", "Without strain, one such path runs only within one plane, or any equivalent one, and the search found none as low that spreads further.", "All the methods share a supercell and k-point that needn't have the host's symmetry. Where an unpaired electron has nearly equal orbitals to choose from, that can pick one or turn the dipole.", "At a biaxial strain of -2% in r²SCAN, the saddle may have changed its form, as an atom moved 0.37 Å.", "At some strains the program doubted the state or energy of the saddle (changed_orbitals)."], "host_crystal": {"space_group": "P6_3mc", "a_b_c_Å": {"r²SCAN": [3.107, 3.107, 4.979], "HSE06": [3.105, 3.105, 4.968], "PBEsol": [3.113, 3.113, 4.982]}, "volume_per_atom_Å3": {"r²SCAN": 10.41, "HSE06": 10.37, "PBEsol": 10.45}, "bulk_modulus_GPa": {"r²SCAN": 210, "HSE06": 212, "PBEsol": 200}, "elastic_constants_in_r²SCAN_GPa": {"C11": 407, "C12": 137, "C13": 105, "C33": 383, "C44": 123, "C66": 135}, "band_gap_eV": {"r²SCAN": 4.91, "HSE06": 5.62, "PBEsol": 4.11}, "gap_under_pressure_meV_per_GPa": {"r²SCAN": 42.1, "HSE06": 43.7, "PBEsol": 41.2}}, "lowest_form": {"charge": 2, "net_spin_μB": 3, "structure_in_r²SCAN": {"point_group_within_0.04_Å": "3m", "in_words": "One V lies between the sites, with 6 N at 2.08 to 2.22 Å, 3 Al at 2.26 Å and 3 Al at 2.57 Å. The host's other largest moves are Al by 0.30 Å. The largest moments, in μB, are 2.22 on V.", "nearest_atoms_Å": ["V 0.00 0.00 0.00", "N 0.00 1.80 1.04", "N -1.56 -0.90 1.05", "N 1.56 -0.90 1.05", "N -1.52 0.88 -1.36", "N 0.00 -1.75 -1.36", "N 1.52 0.88 -1.36", "Al 0.00 2.04 -0.97", "Al 1.76 -1.02 -0.97", "Al -1.76 -1.02 -0.97", "Al 1.63 0.94 1.75", "Al 0.00 -1.88 1.75", "Al -1.63 0.94 1.75"]}, "Bader_charges_and_volumes_in_r²SCAN": "V +1.12 e and 8.4 Å³; the perfect host's Al +2.50 e and 3.7 Å³; the perfect host's N -2.50 e and 17.1 Å³", "elastic_dipole_eV": {"r²SCAN": [10.7, 10.7, 20.2, 0.0, 0.0, 0.0], "HSE06": [10.2, 10.2, 19.3, 0.0, 0.0, 0.0], "PBEsol": [9.3, 9.3, 18.4, 0.0, 0.0, 0.0]}, "relaxation_volume_Å3": {"r²SCAN": 10.9, "HSE06": 10.3, "PBEsol": 10.2}, "relaxation_volume_with_the_Fermi_level_at_the_conduction_band_Å3": {"r²SCAN": 24.4, "HSE06": 24.3, "PBEsol": 23.4}}, "saddle": {"charge": 2, "net_spin_μB": 3, "structure_in_r²SCAN": {"point_group_within_0.04_Å": "m", "in_words": "One V has 1 N at 1.83 Å, 1 Al at 2.17 Å, 3 N at 2.23 to 2.27 Å and 2 Al at 2.64 to 2.65 Å, and lies 0.79 Å from a site of Al, which in the perfect crystal has 4 neighbours at a mean 1.89 Å. One Al lies between the sites, with 4 N at 1.78 to 1.91 Å, 1 V at 2.17 Å and 3 Al at 2.45 to 2.53 Å. The host's other largest moves are Al by 0.71 Å and N by 0.69 Å. The largest moments, in μB, are 2.35 on V.", "nearest_atoms_Å": ["Al -0.14 -0.08 -1.07", "V 0.14 0.08 1.07", "N -1.49 -0.86 -0.20", "N 0.01 0.00 -2.85", "N -0.01 -0.01 2.89", "N -0.01 1.72 -0.44", "N 1.48 -0.87 -0.45", "Al 1.73 -0.99 -2.38", "Al 0.01 1.99 -2.38", "Al -1.66 -0.97 -2.88", "Al 1.64 -0.97 2.98", "Al -0.03 1.90 2.99"]}, "Bader_charges_and_volumes_in_r²SCAN": "V +1.17 e and 11.2 Å³; Al +2.48 e and 3.3 Å³", "elastic_dipole_eV": {"r²SCAN": [10.2, 11.0, 37.7, -1.4, -2.4, -0.7], "HSE06": [9.7, 10.5, 37.1, -1.4, -2.4, -0.6], "PBEsol": [9.7, 10.3, 34.9, -1.1, -1.8, -0.5]}, "relaxation_volume_Å3": {"r²SCAN": 15.9, "HSE06": 15.3, "PBEsol": 15.6}, "relaxation_volume_with_the_Fermi_level_at_the_conduction_band_Å3": {"r²SCAN": 29.4, "HSE06": 29.3, "PBEsol": 28.8}}, "hop": {"largest_moves_between_its_ends": "V by (1.6, 0.9, 0.0) Å and Al by (-0.2, -0.1, 1.2) Å", "barrier_eV": {"r²SCAN": 2.67, "HSE06": 2.7, "PBEsol": 2.62}, "migration_dipole_eV": {"r²SCAN": [-0.5, 0.3, 17.5, -1.4, -2.4, -0.7], "HSE06": [-0.5, 0.3, 17.7, -1.4, -2.4, -0.6], "PBEsol": [0.4, 1.0, 16.5, -1.1, -1.8, -0.5]}, "migration_volume_Å3": {"r²SCAN": 5.0, "HSE06": 5.0, "PBEsol": 5.3}, "slopes_of_the_barrier": {"meV_per_%_of_biaxial_strain": {"(0 0 1)": {"r²SCAN": 98, "HSE06": 104, "PBEsol": 85}}, "meV_per_%_of_strain_under_uniaxial_stress": {"[1 0 0], [1 1 0]": {"r²SCAN": 40, "HSE06": 42, "PBEsol": 34}, "[0 1 0]": {"r²SCAN": 25, "HSE06": 27, "PBEsol": 22}}}, "classical_rates_with_an_assumed_prefactor_of_1e13_per_s": {"at_400_°C": {"log10_of_hops_per_s": {"r²SCAN": -7.0, "HSE06": -7.2, "PBEsol": -6.6}, "factor_at_1_GPa_of_pressure": {"r²SCAN": 0.59, "HSE06": 0.58, "PBEsol": 0.56}, "range_of_the_methods_in_decades": 0.6}, "at_1000_°C": {"log10_of_hops_per_s": {"r²SCAN": 2.4, "HSE06": 2.3, "PBEsol": 2.6}, "factor_at_1_GPa_of_pressure": {"r²SCAN": 0.75, "HSE06": 0.75, "PBEsol": 0.74}, "range_of_the_methods_in_decades": 0.3}}}, "agreement_of_the_methods": "Each of the defect's volumes and slopes has 3 methods. Of the 8 that aren't close to zero, they agree on every sign, and their range is a median 7% of the largest size.", "series_in_r²SCAN": {"hydrostatic_pressure": {"volume_change_%": [-1.5, 0.0, 1.5], "pressure_GPa": [3.24, 0.0, -3.05], "lowest_form": {"mean_distance_from_V_to_its_6_nearest_N_Å": [2.14, 2.151, 2.161]}, "saddle": {"mean_distance_from_V_to_its_1_nearest_N_Å": [1.826, 1.83, 1.833]}, "barrier_eV": [2.768, 2.671, 2.572]}, "biaxial_strain_on_(0 0 1)": {"strain_%": [-2.0, -1.0, 0.0, 1.0, 2.0], "stress_GPa": [-10.58, -5.08, 0.0, 4.68, 8.97], "volume_change_per_unit_strain": 1.45, "lowest_form": {"mean_distance_from_V_to_its_6_nearest_N_Å": [2.133, 2.142, 2.151, 2.16, 2.17]}, "saddle": {"mean_distance_from_V_to_its_1_nearest_N_Å": [1.844, 1.831, 1.83, 1.828, 1.826]}, "barrier_eV": [2.422, 2.562, 2.671, 2.758, 2.826]}, "uniaxial_stress_along_[1 0 0]_unless_another_is_named": {"strain_%": [-1.0, 0.0, 1.0], "stress_GPa": [-3.56, 0.0, 3.39], "volume_change_per_unit_strain": 0.52, "lowest_form": {"mean_distance_from_V_to_its_6_nearest_N_Å": [2.148, 2.151, 2.154]}, "saddle": {"direction": ["[1 0 0]", null, "[0 1 0]"], "mean_distance_from_V_to_its_1_nearest_N_Å": [1.83, 1.83, 1.829]}, "barrier_eV": [2.624, 2.671, 2.693]}}, "run_times": ["r²SCAN relaxation and search for lower states of the perfect supercell, in the DFT code (160 atoms): 79 s on 8 vCPUs (AMD EPYC).", "r²SCAN relaxation and search for lower states, in the DFT code (161 atoms): 246 s on 8 vCPUs (Intel Xeon).", "r²SCAN relaxations and searches for lower states under strain of the perfect supercell, in the DFT code, 4 runs (160 atoms): 119 to 241 s each on 8 vCPUs (AMD EPYC).", "r²SCAN relaxations and searches for lower states under strain, in the DFT code (161 atoms): 1,709 s on 8 vCPUs (Intel Xeon).", "r²SCAN saddle search and search for lower states, in the DFT code (161 atoms): 1,588 s on 8 vCPUs (Intel Xeon).", "r²SCAN saddle searches and searches for lower states under strain, in the DFT code (161 atoms): 1,646 s on 8 vCPUs (AMD EPYC).", "HSE06 relaxation and search for lower states of the perfect supercell, in the DFT code (160 atoms): 27 s on one H200.", "HSE06 relaxation and search for lower states, in the DFT code (161 atoms): 23 s on one H200.", "HSE06 saddle search and search for lower states, in the DFT code (161 atoms): 21 s on one H200.", "PBEsol relaxation and search for lower states of the perfect supercell, in the DFT code (160 atoms): 36 s on 8 vCPUs (AMD EPYC).", "PBEsol relaxation and search for lower states, in the DFT code (161 atoms): 98 s on 8 vCPUs (Intel Xeon).", "PBEsol saddle search and search for lower states, in the DFT code (161 atoms): 196 s on 8 vCPUs (Intel Xeon)."]}